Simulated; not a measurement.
{"formula": "HfCoSb", "space_group": "F-43m", "property": "the elastic constants, and the bulk, shear and Young's moduli", "method": {"name": "small strains, starting from the crystal as relaxed in LDA", "program": "our DFT code", "run_in": "LDA", "as_run": ["Our DFT code strained the relaxed crystal, in LDA."], "in_general": "The cell is strained slightly along each independent direction, its atoms are relaxed, and the elastic constants are read from the stresses, in the ground state's own method and magnetic order. The moduli are Hill's means for a dense polycrystal at 0 K. They say how a perfect crystal gives at first, and nothing of when it yields or breaks. Our DFT code, VASP or ABINIT gives the forces and stresses, and our own scripts fit the constants to them. Outside our DFT code they also relax the atoms, and they correct VASP's stress for its cutoff."}, "notes": ["Our DFT code strained the relaxed crystal, in LDA."], "values": {"bulk_modulus_in_GPa": 166, "shear_modulus_in_GPa": 94, "Young's_modulus_in_GPa": 237}, "structure": {"cell": {"a": 5.941}, "sites": [["Hf", "4a", 0, 0, 0], ["Co", "4c", 0.25, 0.25, 0.25], ["Sb", "4b", 0.5, 0.5, 0.5]], "relaxed_in": "LDA", "starting_structure": "a calculated one from the Open Quantum Materials Database"}, "notes_on_the_results": {"notes": ["Elastic constants in GPa (atoms relaxed under strains of about 1%): C₁₁ = 317, C₁₂ = 90.3, C₄₄ = 82.6.", "A polycrystal, by Hill's mean: bulk modulus 166 GPa, shear modulus 93.8 GPa, Young's modulus 237 GPa, Poisson's ratio 0.26."]}, "run_times": {"this_calculation": ["Our DFT code, LDA relaxation in a fixed cell for the elastic constants, 2 runs (3 atoms, 7×7×7 k-mesh, 3 steps): 6 s each on 4 vCPUs (AMD EPYC)."]}}